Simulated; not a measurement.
{"material": "Au(111) on V-ended V₂AlC(0001) (211 MAX structure)", "family": "metal films on ceramics with which they would react", "design": {"metal": "Au(111)", "substrate": "V2AlC(0001):V"}, "interface": "Au(111) on V-ended V₂AlC(0001) (211 MAX structure)", "metal_structure": "fcc", "model": "A clean film on a clean face, at 0 K. It is strained to a common cell with at least six of its atoms to a layer, and never to a smaller one or a multiple of that, even where the two lattices match, so it usually meets the face at many different sites. The work of adhesion is the work to part them, or twice the metal's surface energy if that is less. The contact angle follows from it by the Young–Dupré equation.", "method": "r²SCAN+rVV10 with PAW at 450 eV, in the DFT code. The learned potential PET-MAD searched for the face's reconstruction and the film's placing, and DFT relaxed the lowest that it found, with the ceramic's lower half held and the film's outer layers rigid. There is no dipole correction. Each material's crystal and surface energy, and an insulator's band edges, were calculated once beforehand, and aren't among this design's timed runs.", "check_against_measurements": {"summary": "This method failed its check. On 45 pairs that would react, changes in the work of adhesion were 1.3 J/m² from those of liquid drops, mostly read at second hand, where 0.45 was allowed and predicting none gives 0.94. Under half of the large changes had the right sign. The drops' works were divided by 0.78, for temperature. A real drop lies on the products of its reaction, while this film lies on the unreacted crystal. The angle was not scored, and the height and any barrier are unchecked.", "properties": {}}, "warnings": ["This face's ending names its highest atoms, or an ionic crystal's highest cation, which needn't make up its whole outer plane."], "caution": "Some of these results are doubtful; see the notes after them.", "work_of_adhesion_J_per_m2": 2.45, "work_to_part_J_per_m2": 4.28, "work_to_part_before_sides_relax_J_per_m2": 4.47, "work_to_part_by_PET_MAD_J_per_m2": 3.72, "given_back_as_sides_relax_J_per_m2": {"film": 0.17, "ceramic": 0.02}, "contact_angle_degrees": 0, "metal_surface_energy_J_per_m2": 1.22, "ceramic_surface_energy_mean_of_both_faces_J_per_m2": 2.72, "first_layer_above_highest_ceramic_atom_angstrom": 2.19, "first_layer_to_nearest_ceramic_atom": {"Au–Al": {"least_angstrom": 6.72, "mean_angstrom": 6.76, "film_atoms": 7, "film_atoms_near_the_least": 7, "near_means_within_angstrom": 0.35}, "Au–V": {"least_angstrom": 2.71, "mean_angstrom": 2.74, "film_atoms": 7, "film_atoms_near_the_least": 7, "near_means_within_angstrom": 0.35}, "Au–C": {"least_angstrom": 3.62, "mean_angstrom": 3.67, "film_atoms": 7, "film_atoms_near_the_least": 7, "near_means_within_angstrom": 0.35}}, "in_the_top_angstrom_of_a_cell_of_the_bare_face": "1 V", "area_angstrom2": 50.3, "film_principal_strains": [-0.0067, -0.0067], "angle_as_laid_between_film_shortest_in_plane_bond_and_face_shortest_repeat_degrees": 21.8, "k_mesh": [4, 4, 1], "crystals": ["V₂AlC is indexed in P63/mmc, with a = 2.880 Å, c = 13.098 Å, as DFT relaxed it. It started from the Materials Project's entry mp-1025497, which PET-MAD relaxed first."], "structure_relaxed_by_PET_MAD": {"cell_angstrom": [[-5.76, -4.988, 0.0], [1.44, -7.482, 0.0], [0.0, 0.0, 31.648]], "elements": ["Al", "Al", "Al", "Al", "Al", "Al", "Al", "V", "V", "V", "V", "V", "V", "V", "C", "C", "C", "C", "C", "C", "C", "V", "V", "V", "V", "V", "V", "V", "Al", "Al", "Al", "Al", "Al", "Al", "Al", "V", "V", "V", "V", "V", "V", "V", "C", "C", "C", "C", "C", "C", "C", "V", "V", "V", "V", "V", "V", "V", "Au", "Au", "Au", "Au", "Au", "Au", "Au", "Au", "Au", "Au", "Au", "Au", "Au", "Au", "Au", "Au", "Au", "Au", "Au", "Au", "Au", "Au", "Au", "Au", "Au", "Au", "Au", "Au"], "positions_angstrom": [[-2.879, -8.315, 5.5], [-4.319, -5.821, 5.5], [-1.439, -5.821, 5.5], [-2.879, -3.327, 5.5], [0.001, -3.327, 5.5], [0.001, -8.315, 5.5], [-4.319, -10.809, 5.5], [-1.44, -9.145, 7.651], [-2.88, -6.651, 7.651], [-0.0, -6.651, 7.651], [-1.44, -4.157, 7.651], [-4.32, -9.145, 7.651], [-0.0, -1.663, 7.651], [-4.32, -4.157, 7.651], [-2.88, -9.977, 8.779], [-4.32, -7.482, 8.779], [-1.44, -7.482, 8.779], [-2.88, -4.988, 8.779], [-0.0, -4.988, 8.779], [-1.44, -2.494, 8.779], [-0.0, -0.0, 8.779], [-2.88, -8.314, 9.905], [-4.32, -5.82, 9.905], [-1.44, -5.82, 9.905], [-2.88, -3.326, 9.905], [0.0, -3.326, 9.905], [0.0, -8.314, 9.905], [-4.32, -10.808, 9.905], [-1.442, -9.149, 12.074], [-2.882, -6.654, 12.075], [-0.002, -6.654, 12.074], [-1.442, -4.16, 12.074], [-4.322, -9.148, 12.074], [-0.002, -1.666, 12.074], [-4.322, -4.16, 12.074], [-2.88, -8.322, 14.255], [-4.321, -5.826, 14.254], [-1.44, -5.827, 14.255], [-2.88, -3.333, 14.255], [-0.002, -3.333, 14.254], [-0.002, -8.321, 14.256], [-4.32, -10.815, 14.256], [-2.881, -9.987, 15.385], [-4.322, -7.487, 15.379], [-1.445, -7.49, 15.386], [-2.88, -4.998, 15.382], [-0.001, -4.994, 15.385], [-1.44, -2.498, 15.384], [0.0, -0.006, 15.383], [-1.442, -9.154, 16.491], [-2.888, -6.658, 16.494], [-0.002, -6.661, 16.484], [-1.446, -4.161, 16.486], [-4.318, -9.145, 16.485], [0.002, -1.667, 16.492], [-4.316, -4.17, 16.492], [-7.211, -5.834, 18.689], [-7.202, -10.803, 18.653], [-8.629, -13.317, 18.701], [-7.198, -15.812, 18.709], [-10.09, -10.825, 18.733], [-5.744, -8.326, 18.667], [-4.322, -10.826, 18.636], [-6.097, -5.719, 21.281], [-6.545, -8.596, 21.304], [-6.935, -11.47, 21.314], [-7.343, -14.287, 21.239], [-9.176, -9.663, 21.266], [-9.641, -12.508, 21.261], [-4.254, -10.356, 21.33], [-5.093, -4.459, 23.78], [-5.505, -7.31, 23.78], [-5.916, -10.16, 23.78], [-6.328, -13.011, 23.78], [-8.179, -8.379, 23.78], [-8.59, -11.229, 23.78], [-9.002, -14.08, 23.78], [-7.15, -7.072, 26.148], [-7.562, -9.923, 26.148], [-7.973, -12.773, 26.148], [-8.385, -15.624, 26.148], [-10.236, -10.992, 26.148], [-4.888, -8.854, 26.148], [-5.299, -11.704, 26.148]]}, "structure_relaxed_by_DFT": {"cell_angstrom": [[-5.76, -4.988, 0.0], [1.44, -7.482, 0.0], [0.0, 0.0, 31.648]], "elements": ["Al", "Al", "Al", "Al", "Al", "Al", "Al", "V", "V", "V", "V", "V", "V", "V", "C", "C", "C", "C", "C", "C", "C", "V", "V", "V", "V", "V", "V", "V", "Al", "Al", "Al", "Al", "Al", "Al", "Al", "V", "V", "V", "V", "V", "V", "V", "C", "C", "C", "C", "C", "C", "C", "V", "V", "V", "V", "V", "V", "V", "Au", "Au", "Au", "Au", "Au", "Au", "Au", "Au", "Au", "Au", "Au", "Au", "Au", "Au", "Au", "Au", "Au", "Au", "Au", "Au", "Au", "Au", "Au", "Au", "Au", "Au", "Au", "Au"], "positions_angstrom": [[-2.879, -8.315, 5.5], [-4.319, -5.821, 5.5], [-1.439, -5.821, 5.5], [-2.879, -3.327, 5.5], [0.001, -3.327, 5.5], [0.001, -8.315, 5.5], [-4.319, -10.809, 5.5], [-1.44, -9.145, 7.651], [-2.88, -6.651, 7.651], [-0.0, -6.651, 7.651], [-1.44, -4.157, 7.651], [-4.32, -9.145, 7.651], [-0.0, -1.663, 7.651], [-4.32, -4.157, 7.651], [-2.88, -9.977, 8.779], [-4.32, -7.482, 8.779], [-1.44, -7.482, 8.779], [-2.88, -4.988, 8.779], [-0.0, -4.988, 8.779], [-1.44, -2.494, 8.779], [-0.0, -0.0, 8.779], [-2.88, -8.314, 9.905], [-4.32, -5.82, 9.905], [-1.44, -5.82, 9.905], [-2.88, -3.326, 9.905], [0.0, -3.326, 9.905], [0.0, -8.314, 9.905], [-4.32, -10.808, 9.905], [-1.44, -9.146, 12.051], [-2.88, -6.652, 12.051], [-0.0, -6.651, 12.051], [-1.44, -4.158, 12.051], [-4.321, -9.146, 12.051], [-0.001, -1.664, 12.051], [-4.321, -4.157, 12.051], [-2.882, -8.317, 14.218], [-4.321, -5.822, 14.218], [-1.441, -5.823, 14.219], [-2.881, -3.328, 14.216], [-0.001, -3.328, 14.218], [-0.002, -8.316, 14.217], [-4.321, -10.811, 14.22], [-2.88, -9.984, 15.334], [-4.323, -7.483, 15.332], [-1.447, -7.487, 15.335], [-2.879, -4.994, 15.333], [-0.001, -4.991, 15.336], [-1.44, -2.493, 15.333], [0.001, -0.002, 15.336], [-1.442, -9.152, 16.416], [-2.888, -6.655, 16.423], [-0.004, -6.659, 16.412], [-1.443, -4.153, 16.414], [-4.317, -9.144, 16.412], [0.0, -1.662, 16.421], [-4.312, -4.166, 16.422], [-7.225, -5.826, 18.616], [-7.212, -10.797, 18.58], [-8.635, -13.313, 18.619], [-7.198, -15.808, 18.636], [-10.105, -10.818, 18.655], [-5.744, -8.323, 18.595], [-4.33, -10.823, 18.563], [-6.114, -5.71, 21.162], [-6.58, -8.592, 21.195], [-6.953, -11.475, 21.212], [-7.378, -14.281, 21.096], [-9.196, -9.667, 21.131], [-9.678, -12.509, 21.114], [-4.283, -10.351, 21.234], [-5.076, -4.447, 23.567], [-5.488, -7.298, 23.567], [-5.899, -10.148, 23.567], [-6.311, -12.998, 23.567], [-8.162, -8.367, 23.567], [-8.574, -11.217, 23.567], [-8.985, -14.067, 23.567], [-7.134, -7.06, 25.934], [-7.545, -9.91, 25.934], [-7.956, -12.761, 25.934], [-8.368, -15.611, 25.934], [-10.219, -10.979, 25.934], [-4.871, -8.842, 25.934], [-5.282, -11.692, 25.934]]}, "work_of_adhesion_is_capped": "The calculated work to part is larger than the metal's own work of cohesion, so the work of adhesion is the latter. The work to part is the interface's, and a margin of under about 0.1 J/m² doesn't settle which would break first.", "notes_on_the_results": {"warnings": ["The first layer's atoms have moved sideways against one another by 1.0 Å in rms, so that layer has turned or rearranged under the rest of the film, and the results are for that structure. In PET-MAD this placing takes 3.72 J/m² to part, against a median of 3.72 for all 16.", "Relaxed from where they part, the two sides would give 4.44 J/m². The work to part is less, since a side lies lower when it's relaxed as it was first made.", "By PET-MAD's energies of known phases, these two would react, by 0.05 eV an atom. This is their contact before any new phase has grown."]}, "run_times": ["search of a film's placings with PET-MAD (84 atoms): 34 s on 16 vCPUs (Intel Xeon).", "r²SCAN+rVV10 relaxation of a slab, 5 runs (28 to 84 atoms): 51 to 213 s each on 16 vCPUs (AMD EPYC, Intel Xeon)."]}